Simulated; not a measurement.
{"title": "Selective deposition: a molecule's loss from a full layer of Si(nBu)(OH)₃ [butyltrihydroxysilane] on bare W(110), by H₂O [water]", "notation": "A star marks what is bound to the surface. Where an atom or a bond is called the face's, it may be the layer's.", "scope": "Only a few sorts of loss were searched, and “the by-product” is whatever leaves the layer. The co-reactant has to react within the layer. Any that splits elsewhere on the metal and diffuses in is left out. No other isomer of what leaves was searched.", "series": [{"series": "Selective deposition: a molecule's loss from a layer of Si(nBu)(OH)₃ [butyltrihydroxysilane] on each surface, by H₂O [water]", "what_changes": "the surface"}, {"series": "Selective deposition: a molecule's loss from a layer of each inhibitor on bare W(110), by H₂O [water]", "what_changes": "the inhibitor"}, {"series": "Selective deposition: a molecule's loss from a layer of Si(nBu)(OH)₃ [butyltrihydroxysilane] on bare W(110), by each co-reactant", "what_changes": "the co-reactant"}], "method": {"slab": "The slab was cut from the bulk crystal, with 4 atomic layers. The lowest 2 are held at the bulk's places. Its pattern was then repeated in a wider cell. It carries a layer of SiC₄H₁₁O₃ from Si(nBu)(OH)₃, held by O–W bonds (Si(nBu)(OH)₃ → SiC₄H₁₁O₃* + ½ H₂), with 8 in the cell, or 5.4 per nm². Learned potentials proposed that packing, and it's full by our own criterion. For each sort of loss up to three molecules were tried, from the half that the potential finds better held (or the nearest pairs, for a disulfide), and the easiest is given. A weaker one may go sooner, and the last ones later. For this record DFT relaxed all but the 42 held atoms of the slab's 236 (W₈₄Si₈C₃₂H₈₈O₂₄), in a periodic cell of 12.94 by 12.94 Å at 118° (1.48 nm²) that is 32.5 Å high.", "dft": "Plane-wave PAW DFT, with a cutoff of 540 eV (around which the plane waves fade out), a 2×2 mesh of k-points shifted from Γ by 0.5 and 0.5 of a step, Gaussian smearing of 0.2 eV and a dipole correction. Each gas is one molecule in a box, at the same cutoff. Structures were converged on r²SCAN+rVV10's own forces, to 0.03 eV/Å unless a doubt says otherwise, by our optimiser, in which a learned potential only chooses the next point. Each energy is then a single point with a search for lower electronic states, magnetic ones included. The values in optB88-vdW, rev-vdW-DF2 and RPBE are such single points on r²SCAN+rVV10's structures, and not those methods' own minima or saddles. RPBE has no dispersion term, so can put a state that dispersion binds, as it does a large adsorbed molecule, far too high.", "search_for_poses": "The bound state is the lowest unreacted one that the searches for reactions met, so only places near the reacting sites were tried.", "search_for_reactions": "The sorts of reaction were chosen by rule, from the molecule's groups and the face's sites. Each was searched with the potential PET-MAD (PET-MAD-S 1.6, learned from r²SCAN without spin), with D3(BJ) added, from many docked starts at a few sites of each kind, by climbing from half-made bonds and by driving them. DFT followed the likeliest paths of the likeliest sorts, going by their tops and by how firmly their products are held. A product is its own path's, where one was joined, and a lower one may lie at another site. No barrier was searched for between the gas, the bound state and a path's own start. A lower path, or another reaction altogether, may exist.", "warnings": "The optimiser's points go through the program's interface for dynamics, which can warn of a trajectory's energy whenever the search jumps to an unrelated structure. A real change of electronic state at a given structure shows against its single point, and is then listed as a doubt.", "states": "All of these are r²SCAN+rVV10's, unless a key names another method. An atom's number is its place in the cell, and a bonded neighbour is any atom within about 1.3 times the sum of the covalent radii, which at a saddle can be a mere contact. An imaginary wavenumber is from DFT's curvature along a direction that the optimiser's model gave, so its size is a lower limit. Where a molecule has no bound empty level, its LUMO is a state of its box. A d band's centre is taken from 10 eV below the Fermi level to 5 eV above. The dipole is the whole cell's, and is positive where its positive end is on top. Positions are those of the molecule and the atoms that hold it, with the vacuum along +z."}, "known_errors": ["This method's transition states missed our check against measurements: r²SCAN+rVV10 put 18 of 19, mostly of small molecules on silicon and metals, lower against the gas than experiments do, and was off by 0.38 eV on average (76% of their mean size, or 3.7 decades in a rate at 250 °C), and rev-vdW-DF2 by 0.30 eV (59%). A second check judged r²SCAN+rVV10's mean errors by pass marks that we fixed beforehand. Its measurements are mostly of small molecules, and its desorptions mostly of weakly bound ones, near 200 K. The 55 free-energy barriers to desorption from metals were 22% off, mostly too high, which passes, but is no better than guessing one value for all (rev-vdW-DF2 was 30% off, mostly too low, and misses). Without Au and Ag r²SCAN+rVV10's error is 32%, which would miss. The 31 on bare oxides and graphite were 18% off, which passes (rev-vdW-DF2 was 29% off, and misses). The 20 prefactors of desorption were 1.5 decades off, mostly too high, which only just passes, but is no better than guessing one value for all. The 16 free-energy barriers to a first reaction on metals were 26% off, mostly too low, which misses (rev-vdW-DF2 was 26% off, mostly too low, and misses). The 14 free-energy barriers to a layer's decomposition on metals were 51% off, mostly too high, which misses, and is no better than guessing one value for all (rev-vdW-DF2 was 50% off, and misses). The worst was four times too high, in a perfect layer that left its fragments no free site, and 3 more layers gave no value. The 10 chances that a precursor reacts at a collision were 4.2 decades off, too high in 8, which misses, and is no better than guessing one value for all (rev-vdW-DF2 was 4.0 decades off, too high in 8, and misses). About half of those references are our estimates from the dose that saturates a face, whereas the calculation is for its best site. The 12 chances that H₂ or CH₄ reacts at a collision with a metal were 1.6 decades off, too high in 12, which passes (rev-vdW-DF2 was 1.0 decades off, too high in 10, and passes). The 43 full layers' densities were 27% off, which misses. On metals the outcome was right for 42 of 43 molecules that react on heating, and 18 of 27 that leave whole, which misses. Another 5 of its slowest cases hadn't ended. No rate was checked for a precursor of Mo, Ru or Hf, on a native oxide, or for any precursor on a layer.", "Outside the rates, energies are electronic ones, extrapolated to no smearing, with no zero-point, thermal or entropy terms and no spin–orbit coupling. They hold for this slab and coverage, and the slab's size wasn't varied for this case.", "The layer is one small, perfect patch, and its neighbours' rearranging adds noise to every energy. A molecule beside a gap, a step or an earlier loss may go much sooner. One that has made further bonds to the face or to its neighbours, which this layer leaves out, may go much later.", "These are calculated steps on ideal slabs, and no forecast of whether or where a film grows, even where the methods agree. A rule that we built on such steps called 22 of 50 published cases of selective deposition rightly (44%), where always saying “no selectivity” gets 25."], "doubts": ["Some of these results are doubtful; see the notes after them."], "binding": {"value": {"quantity": "adsorption energy, which is negative where it binds. With its sign turned it's the barrier to desorption, if none lies in the way of adsorption", "eV": {"r²SCAN+rVV10": -0.53, "optB88-vdW": -0.67, "rev-vdW-DF2": -0.63, "RPBE": -0.97}, "agreement": "The slab's 3 methods with dispersion agree on the sign, and span 0.14 eV, or 26% of r²SCAN+rVV10's value. RPBE, without dispersion, has the same sign as r²SCAN+rVV10."}, "held_by": "1 bond between its O and the face's W, 2 hydrogen bonds between its H and the face's O and 1 hydrogen bond between its O and the face's H", "shortest_distances_Å": {"its O to the face's W": 2.26, "its H to the face's O": 1.65, "its O to the face's H": 1.9}, "its_most_stretched_bond": "O–H, by 3%", "states": {"the surface alone": {"bonded_neighbours_Å": {"W77": "O137 2.23, 10 W at 2.69 to 3.24", "O100": "Si85 1.61, W76 2.23"}, "bader_charges_e": {"W77": 0.2, "O100": -1.54}, "work_function_eV": 2.55, "d_band_centres_from_the_fermi_level_eV": {"W77": -0.29}, "dipole_e_Å": 2.05}, "the free molecule": {"bonded_neighbours_Å": {"O237": "H238 0.96, H239 0.96", "H238": "O237 0.96"}, "bader_charges_e": {"O237": -1.13, "H238": 0.57}, "homo_lumo_gap_eV": {"r²SCAN+rVV10": 7.22}}, "the bound molecule": {"bonded_neighbours_Å": {"W77": "O237 2.26, 10 W at 2.73 to 3.19", "O100": "Si85 1.61, W76 2.23", "O237": "H239 0.99, H238 0.99, W77 2.26", "H238": "O237 0.99"}, "bader_charges_e": {"W77": 0.21, "O100": -1.54, "O237": -1.28, "H238": 0.64, "sum over the atoms from the gas": 0.01}, "work_function_eV": 2.48, "dipole_e_Å": 2.1}}, "vibrations": {"method": "r²SCAN+rVV10, harmonic, with imaginary wavenumbers written as negative", "moving_atoms": "H4O3", "zero_point_energy_less_the_reactants_eV": 0.06, "wavenumbers_per_cm": [3385, 3221, 3166, 2344, 1625, 1150, 933, 920, 908, 873, 805, 788, 727, 556, 390, 364, 349, 289, 245, 212, 196]}, "positions_Å": "W76 10.28 1.67 12.66; W77 10.06 4.38 12.70; Si85 9.60 0.41 15.45; O100 10.45 1.66 14.89; O237 10.30 4.25 14.95; H238 10.21 3.28 15.10; H239 9.62 4.70 15.52"}, "reactions": [{"sort": "the group's replacement by the co-reactant", "equation": "C₄H₁₁O₃Si* + H₂O → Si(nBu)(OH)₃ + OH*", "reacting_bonds": {"where_the_product's_search_began": "at a W atom bonded to one O and ten W, for the third molecule that was tried", "bonds_to_form": ["H238–O194"], "bonds_to_break": ["O237–H238"], "pairs_that_the_search_drew_together": ["O237–W73"], "bonds_free_to_break_or_stay": ["O194–W73", "O195–W69", "O197–W68"]}, "outcome": "No path for this step was found, so the barrier is unknown. The search ended thus: “It reacted in another way first.” The product is the lowest that a separate search with the potential found, relaxed by DFT.", "doubts": ["Some of these results are doubtful; see the notes after them."], "values": [{"quantity": "reaction energy with the by-product in the gas, from the reactants apart"}], "states": [{"state": "the surface after the step", "is": "a minimum", "lengths_Å": {"O237–W73": 2.26}, "bonded_neighbours_Å": {"W68": "10 W at 2.63 to 3.17", "W69": "10 W at 2.61 to 3.18", "W73": "O237 2.26, 10 W at 2.69 to 3.18", "O237": "H239 0.99, H101 1.02, W73 2.26"}, "bader_charges_e": {"W68": -0.08, "W69": -0.02, "W73": 0.2, "O237": -1.28}, "work_function_eV": 2.65, "dipole_e_Å": 1.96, "other_bonds_since_the_reactants": "H101–O237 formed, and H101–O137 parted"}, {"state": "the leaving gas", "is": "a molecule of SiC₄H₁₂O₃", "lengths_Å": {"H238–O194": 0.96}, "bonded_neighbours_Å": {"O194": "H238 0.96, Si180 1.64", "O195": "H196 0.96, Si180 1.64", "O197": "H198 0.96, Si180 1.64", "H238": "O194 0.96"}, "bader_charges_e": {"O194": -1.44, "O195": -1.43, "O197": -1.43, "H238": 0.59}, "homo_lumo_gap_eV": {"r²SCAN+rVV10": 6.63}}], "positions_Å": {"the surface after the step": "W68 5.03 2.18 12.57; W69 4.82 4.88 12.54; W73 7.52 3.27 12.64; H101 8.57 3.64 14.98; O237 7.61 3.32 14.90; H239 7.09 4.13 15.08"}, "notes_on_the_results": {"doubts": ["By the surface after the step, H101–O237 formed, and H101–O137 parted too. The energies include that."]}}], "rates": {"about": "Rates are by transition-state theory, from each named method's energies on r²SCAN+rVV10's structures, with a value for each temperature. The spread is the range of the methods' logarithms. rev-vdW-DF2 and optB88-vdW are close kin, so their agreement shows little. Gases are ideal, with their translation, rigid rotation, symmetry number and spin. Calculated vibrations are r²SCAN+rVV10's harmonic ones, of the whole molecule and of the surface's light atoms that it engages. A small imaginary one counts as real, and any under 50 cm⁻¹ is raised to that. Every site is taken to cover 0.2 nm², to match the calculated one, to ignore its neighbours and to trap each molecule that strikes it while it's empty. Desorption follows from that by detailed balance. “At once” marks a constant over kT/h, about 10¹³ s⁻¹, where this theory fails and no spread is given. A reaction's rate is how fast an unreacted site is converted for good, if that were its only reaction. A layer's group that leaves as a molecule counts as lost only once it's in the gas. The rate includes the wait for a molecule, so it can't exceed the collisions, and methods that all reach that limit may still differ on the barrier. Tunnelling, other conformers and a weakly bound molecule's free gliding are left out, so the spread isn't the whole error. These are single steps on an ideal face, and not rates of growth.", "celsius": [150, 250, 350, 450], "gas_pressure_Pa": 10, "log10_collisions_with_a_site_per_second": [4.8, 4.7, 4.7, 4.7], "the_whole_molecule": {"vibrations": "calculated", "entropy_of_adsorption_J_per_mol_K_at_250_C_and_1_bar": -160, "desorption": {"log10_prefactor_per_second_at_250_C": 16.9, "arrhenius_activation_energy_eV_at_250_C": {"r²SCAN+rVV10": 0.49, "rev-vdW-DF2": 0.59, "optB88-vdW": 0.63}, "log10_rate_constant_per_second": {"r²SCAN+rVV10": [11.0, 12.2, 12.9, "at once"], "rev-vdW-DF2": [9.9, 11.2, 12.1, 12.8], "optB88-vdW": [9.4, 10.8, 11.8, 12.5], "spread": [1.6, 1.4, 1.1, null]}}, "log10_share_of_sites_taken_if_it_did_not_react": {"r²SCAN+rVV10": [-6.3, -7.4, -8.2, -8.8], "rev-vdW-DF2": [-5.1, -6.5, -7.4, -8.1], "optB88-vdW": [-4.6, -6.1, -7.1, -7.8], "spread": [1.7, 1.3, 1.1, 1.0]}}, "reactions": [{"equation": "C₄H₁₁O₃Si* + H₂O → Si(nBu)(OH)₃ + OH*", "note": "No path was found, so it has no rate."}]}, "notes_on_the_results": {"doubts": ["The layer is crowded, in that its weakest molecule gains 0.4 eV less than a lone one in r²SCAN+rVV10. Any one molecule's loss can relieve that, so a fast loss may only thin the layer.", "The face has rearranged under the bound molecule, in that 2 of its W–O bonds parted. The binding includes that, and no barrier to it was searched for."]}, "run_times": ["r²SCAN+rVV10 relaxation, with the learned potential PET-MAD choosing the steps, 5 runs (219 to 239 atoms): 237 to 1,633 s each on 16 vCPUs (AMD EPYC, Intel Xeon).", "r²SCAN+rVV10 single point, with a search for lower electronic states, 6 runs (219 to 239 atoms): 1,386 to 4,164 s each on 16 vCPUs (AMD EPYC, Intel Xeon).", "r²SCAN+rVV10 relaxation of a molecule in the DFT code, with the learned potential PET-MAD choosing the steps, 2 runs (3 to 20 atoms): 14 to 64 s each on 8 vCPUs (AMD EPYC, Intel Xeon).", "r²SCAN+rVV10 single point of a molecule in the DFT code, with a search for lower electronic states, 2 runs (3 to 20 atoms): 15 to 80 s each on 8 vCPUs (AMD EPYC, Intel Xeon).", "search for the step's paths with the learned potential PET-MAD and D3(BJ) (239 atoms): 8,266 s on 32 vCPUs (AMD EPYC).", "r²SCAN+rVV10 search for saddles and their ends in the DFT code, with the learned potential PET-MAD choosing the steps (239 atoms): 14,984 s on 16 vCPUs (AMD EPYC).", "search for the lowest product with the learned potential PET-MAD and D3(BJ) (239 atoms): 1,533 s on 32 vCPUs (AMD EPYC).", "r²SCAN+rVV10 search near a path's top in the DFT code, with the learned potential PET-MAD choosing the steps (239 atoms): 2,015 s on 16 vCPUs (Intel Xeon).", "rev-vdW-DF2 single point, with a search for lower electronic states, 4 runs (219 to 239 atoms): 1,109 to 2,958 s each on 16 vCPUs (AMD EPYC, Intel Xeon).", "optB88-vdW single point, with a search for lower electronic states, 4 runs (219 to 239 atoms): 759 to 3,197 s each on 16 vCPUs (AMD EPYC, Intel Xeon).", "RPBE single point, with a search for lower electronic states, 4 runs (219 to 239 atoms): 597 to 1,978 s each on 16 vCPUs (AMD EPYC, Intel Xeon).", "anneals by molecular dynamics, and relaxations with a learned potential, and not DFT (219 atoms): 54 s on one shared H100.", "rev-vdW-DF2 single point of a molecule in the DFT code, with a search for lower electronic states, 2 runs (3 to 20 atoms): 9 to 59 s each on 8 vCPUs (AMD EPYC, Intel Xeon).", "optB88-vdW single point of a molecule in the DFT code, with a search for lower electronic states, 2 runs (3 to 20 atoms): 16 to 60 s each on 8 vCPUs (AMD EPYC, Intel Xeon).", "RPBE single point of a molecule in the DFT code, with a search for lower electronic states, 2 runs (3 to 20 atoms): 6 to 38 s each on 8 vCPUs (AMD EPYC, Intel Xeon).", "r²SCAN+rVV10 force constants by finite differences in the DFT code, 5 runs (219 to 239 atoms): 4,545 to 14,501 s each on 16 vCPUs (Intel Xeon).", "r²SCAN+rVV10 force constants by finite differences in the DFT code, 2 runs (3 to 20 atoms): 57 to 1,194 s each on 8 vCPUs (AMD EPYC, Intel Xeon)."]}